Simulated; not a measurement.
{"formula": "MgAl2H8", "space_group": "P-3m1", "property": "electronic permittivity and Born charges", "method": {"name": "HSE06 perturbation theory, with the ions held, on the structure from r²SCAN+rVV10", "program": "dft", "known_error": "In our tests of HSE06 on 19 crystals without moments, the electronic permittivity was typically 2% from the measured one, and at worst 35% too low."}, "notes": ["The indices and the reflectance, at normal incidence, hold well below the gap and above the vibrations, and the polarisability is by Clausius and Mossotti's relation. A single permittivity is a mean over directions, and the single index and the reflectance follow from the mean electronic permittivity. The principal indices are listed lowest first, and the birefringence is their spread.", "Tensors have x along a and y in the plane of a and b, and a Born tensor is that of the atom at its site's listed position, with a row for each direction of the field. An element's sites are numbered in the structure's order.", "The remaining notes are on the crystal's structure and ground state.", "The gap in r²SCAN+rVV10 is typically 20 to 30% too narrow, by our tests."], "caution": "Some of these results are doubtful; see the notes after them.", "values": {"electronic_permittivity": 2.88, "refractive_index": 1.7, "principal_refractive_indices": [1.672, 1.71, 1.71], "birefringence": 0.038, "reflectance_below_the_gap": 0.067, "electronic_polarisability_Å3_per_formula_unit": 12.3, "electronic_permittivity_tensor": [[2.92, 0, 0], [0, 2.92, 0], [0, 0, 2.8]], "born_charges_e": [{"site": "Mg", "mean": 2.16, "tensor": [[2.22, 0, 0], [0, 2.22, 0], [0, 0, 2.04]]}, {"site": "Al", "mean": 1.86, "tensor": [[1.96, 0, 0], [0, 1.96, 0], [0, 0, 1.67]]}, {"site": "H1", "mean": -0.64, "tensor": [[-0.65, 0, 0], [0, -0.65, 0], [0, 0, -0.64]]}, {"site": "H2", "mean": -0.77, "tensor": [[-0.92, 0.2, -0.26], [0.2, -0.69, 0.15], [-0.22, 0.13, -0.68]]}]}, "structure": {"cell": {"a": 5.203, "c": 5.719}, "sites": [["Mg", "1a", 0, 0, 0], ["Al", "2d", "1/3", "2/3", 0.3024], ["H", "2d", "1/3", "2/3", 0.582], ["H", "6i", 0.1675, 0.8325, 0.1959]], "relaxed_in": "r²SCAN+rVV10", "starting_structure": "a calculated one from the Materials Project"}, "ground_state": {"method": "r²SCAN+rVV10", "program": "dft", "energy_above_hull_meV_per_atom": 56, "magnetic_order": "none"}, "notes_on_the_results": {"notes": ["The structure's stability wasn't tested in HSE06. In r²SCAN+rVV10 a vibration at Γ is imaginary, at 74i cm⁻¹."]}, "run_times": {"this_property": ["HSE06 single point (11 atoms, 18 k-points): 4 s on 16 vCPUs (AMD EPYC).", "HSE06 DFPT permittivity and Born charges with their ground state (11 atoms, 18 k-points, further k-points of its own for the field's response): 15 s on 16 vCPUs (AMD EPYC).", "Together these used 5.1 vCPU-minutes."]}}